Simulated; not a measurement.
{"case": "Al in place of Si at the interface of WSi₂(110) on Si(111)", "method": "The results below are calculated by density functional theory, and not measured. Each follows the name of its functional. The learned potential PET-MAD relaxed 247 starting structures. From its lowest and displacements of the best, r²SCAN in our DFT code (PAW, 500 eV, Gaussian smearing of 0.1 eV) relaxed 20 to 0.02 eV/Å on a shifted 3×3 k-mesh, and gave the listed sites' values on 6×6. The slab has a dipole correction. Its two ends are held, at the distance that PET-MAD's relaxation or else the clean cell gave, unless r²SCAN's stress across it was over 0.3 GPa and so reset that. HSE06, also in our DFT code, ran on the whole cell at r²SCAN's structures. Its value is its difference from r²SCAN on 4×4, added to r²SCAN's. Taking that on 3×3 instead moves the energies and shifts that are given by up to 0.03 eV. For 1 of HSE06's sites our DFT code warned that a state with a gap or unpaired electrons might lie lower, which wasn't pursued. Band edges are the bulk crystal's in the same functional, placed in the cell by the potential at its atoms. For the lower density, only each region's lowest site, and any undistorted rival of a distorted one, were relaxed again by r²SCAN in a wider cell, with spin where they had it and values on 3×3. The meshes leave a change of under about 0.03 eV between the densities unresolved. A site has spin only where a moment is given. Nothing has spin–orbit coupling.", "check_against_measurements": "This method failed its check against measurements: r²SCAN missed 14 segregation and partition energies at silicides and germanides by 0.46 eV (root mean square), against 0.28 eV for guessing zero, though nearly all of those rest on one study each and about half weren't at equilibrium. Its shifts at the lowest site missed 22 measured changes in the effective barrier, mostly at unknown densities of dopant, by 0.26 eV, against 0.29 eV for guessing no change, and had the right sign for only 11 of the 15 that were 0.1 eV or more. No measurement tested the segregation energy from the semiconductor's interior, which site is lowest, the barriers themselves, or any value in HSE06 or at the lower density.", "numerical_checks": "In 24 cases at contacts, r²SCAN single points in VASP came within 0.08 eV of our DFT code's for one segregation energy each and any shift, and a finer k-mesh moved those by up to 0.04 eV. A longer search found no lower site for that energy but for a form of Se in Si that only a dense sheet can take. A slab thinner by a fifth moved four dopants' energies at one contact by up to 0.07 eV from the semiconductor's interior and 0.13 eV from the metal's.", "limits": "This is one ordered interface at 0 K, with one dopant atom in each cell. It has no steps, dislocations, vacancies, clusters or second phases, which can dominate a real sample, and nothing tests whether so much of the dopant would dissolve.", "interface": "Calculated figures here are r²SCAN's, unless another method is named. WSi₂ (C11b, space group I4/mmm, with a = 3.21 and c = 7.80 Å before straining) is laid with its (110) face on Si(111), and its [0 0 1] direction along the semiconductor's [1 −1 0]. The semiconductor has r²SCAN's own lattice, and the contact is strained to fit it, by −1.3% along that direction and −2.1% across it. That leaves it under a mean compression of 7.7 GPa, which a relaxed film lacks. That stress raises a dopant's energy inside the contact by about 0.24 eV for each 5 Å³ that it adds, and does the opposite for one that shrinks the crystal. This orientation was picked because it fits a small cell, and needn't be the one in which a real film grows. The Si ends in a plane of 4 Si, with 1 bond between those atoms. The next plane has 1 Si, and the one over it 6 Si and 3 W. At the interface, 1 Si lies off the contact's own sites, and is counted with it. The bonds from the semiconductor to the contact, up to 1.2 times the sum of the covalent radii, are 4 Si–W of 2.58 to 2.68 Å and 3 Si–Si of 2.31 to 2.55 Å. The slab has 29 Å of the semiconductor under 16 Å of the contact. The contact's far face is held on the strained crystal's sites, and is bare. Hydrogen closes every bond of the semiconductor's far face. The learned potential PET-MAD searched over where each crystal ends and how the two lie, with single atoms of W and Si added or removed, and r²SCAN relaxed 7 of its lowest structures. The lowest of those was taken. Short anneals with that potential then found no lower arrangement of the same atoms. The search may have missed a lower structure, and kept only abrupt ones, so any mixing or further reaction of the two crystals is left out. The structure wasn't compared with a measured one.", "definitions": "The segregation energy is that of the cell with Al on the lowest site found at the interface, less that with it on the lowest found in one side's interior, both in place of Si. It is negative where the dopant prefers the interface, which reaches from about 3.9 Å under the boundary to 3.3 Å over it. The boundary is the height at which Si, below, meets WSi₂. The energies in sites count from that lowest site at the interface. Every cell is neutral and has one dopant, so in an interior too the dopants form a sheet. Its carriers can pass to the other side, 1 to 2 nm away, so that reference isn't a bulk crystal's at a set Fermi level. The shift is the doped cell's barrier for electrons less the clean cell's, from the electrostatic potential at the deep atoms of each side, so that it includes any band bending in the first 1 to 2 nm. The barrier for holes changes by as much the other way. A barrier lies between the Fermi level and a band edge of bulk Si, and is negative where the Fermi level is in that band. Al was also tried in place of W or as an interstitial, with DFT only where the potential put that near the lowest. Sites that replace different atoms are compared at the chemical potentials that the crystals Si and WSi₂ set.", "warnings": ["Some of these results are doubtful; see the notes after them."], "dopant_density_in_1e14_per_cm2": 1.95, "segregation_energy_eV": {"from the interior of Si": {"r2SCAN": -1.3, "HSE06": -1.45}, "from the interior of WSi₂": {"r2SCAN": -0.39, "HSE06": -0.42}}, "electron_barrier_shift_eV": {"r2SCAN": 0.15, "HSE06": 0.25}, "lowest_site_at_the_interface": {"relaxed_in": "r2SCAN", "place": "the second atomic layer of WSi₂", "sort": "in place of Si", "height_over_the_boundary_A": 1.8, "neighbours": "6 Si at 2.53 to 2.87 Å and 4 W at 2.62 to 2.90 Å", "replaces_atom": 86}, "partition_energy_eV": {"inside WSi₂ less inside Si": {"r2SCAN": -0.91, "HSE06": -1.04}}, "barriers_eV": {"r2SCAN": {"clean": {"for electrons": 0.31, "for holes": 0.47}, "doped": {"for electrons": 0.46, "for holes": 0.32}}, "HSE06": {"clean": {"for electrons": 0.44, "for holes": 0.72}, "doped": {"for electrons": 0.69, "for holes": 0.47}}}, "at_a_lower_density_in_r2SCAN": {"dopant_density_in_1e14_per_cm2": 0.49, "segregation_energy_eV": {"from the interior of Si": -1.31, "from the interior of WSi₂": -0.42}, "electron_barrier_shift_eV": 0.06, "neighbours_at_the_interface": "6 Si at 2.54 to 2.87 Å and 4 W at 2.61 to 2.87 Å"}, "sites": [{"relaxed_in": "r2SCAN", "place": "the interior of Si", "sort": "in place of Si", "height_over_the_boundary_A": -16.1, "neighbours": "4 Si at 2.42 to 2.43 Å", "replaces_atom": 35, "counts_as_the_interface": false, "energy_eV": {"r2SCAN": 1.3, "HSE06": 1.45}, "raises_the_upper_ends_levels_against_the_lowers_by_eV": {"r2SCAN": -0.52}}, {"relaxed_in": "r2SCAN", "place": "the sixth atomic layer of Si", "sort": "in place of Si", "height_over_the_boundary_A": -7.6, "neighbours": "4 Si at 2.39 to 2.43 Å", "replaces_atom": 49, "counts_as_the_interface": false, "energy_eV": {"r2SCAN": 1.25}, "raises_the_upper_ends_levels_against_the_lowers_by_eV": {"r2SCAN": -0.48}}, {"relaxed_in": "r2SCAN", "place": "the third atomic layer of Si", "sort": "in place of Si", "height_over_the_boundary_A": -3.5, "neighbours": "4 Si at 2.37 to 2.45 Å", "replaces_atom": 74, "counts_as_the_interface": true, "energy_eV": {"r2SCAN": 1.03, "HSE06": 1.12}, "electron_barrier_shift_eV": {"r2SCAN": 0.39, "HSE06": 0.58}}, {"relaxed_in": "r2SCAN", "place": "the first atomic layer of Si", "sort": "in place of Si", "height_over_the_boundary_A": -0.3, "neighbours": "4 Si at 2.43 to 2.55 Å and 1 W at 2.72 Å", "replaces_atom": 84, "counts_as_the_interface": true, "energy_eV": {"r2SCAN": 0.24}, "electron_barrier_shift_eV": {"r2SCAN": 0.17}}, {"relaxed_in": "r2SCAN", "place": "the second atomic layer of WSi₂", "sort": "in place of Si", "height_over_the_boundary_A": 1.8, "neighbours": "6 Si at 2.53 to 2.87 Å and 4 W at 2.62 to 2.90 Å", "replaces_atom": 86, "counts_as_the_interface": true, "energy_eV": {"r2SCAN": 0.0, "HSE06": 0.0}, "electron_barrier_shift_eV": {"r2SCAN": 0.15, "HSE06": 0.25}}, {"relaxed_in": "r2SCAN", "place": "the second atomic layer of WSi₂", "sort": "in place of Si", "height_over_the_boundary_A": 1.8, "neighbours": "4 Si at 2.53 to 2.76 Å and 4 W at 2.63 to 2.87 Å", "replaces_atom": 87, "counts_as_the_interface": true, "energy_eV": {"r2SCAN": 0.11}, "electron_barrier_shift_eV": {"r2SCAN": 0.14}}, {"relaxed_in": "r2SCAN", "place": "the second atomic layer of WSi₂", "sort": "in place of Si", "height_over_the_boundary_A": 1.8, "neighbours": "4 Si at 2.54 to 2.77 Å and 4 W at 2.63 to 2.86 Å", "replaces_atom": 96, "counts_as_the_interface": true, "energy_eV": {"r2SCAN": 0.04, "HSE06": 0.04}, "electron_barrier_shift_eV": {"r2SCAN": 0.15, "HSE06": 0.25}}, {"relaxed_in": "r2SCAN", "place": "the second atomic layer of WSi₂", "sort": "in place of Si", "height_over_the_boundary_A": 1.9, "neighbours": "6 Si at 2.52 to 2.73 Å and 4 W at 2.58 to 2.79 Å", "replaces_atom": 104, "counts_as_the_interface": true, "energy_eV": {"r2SCAN": 0.15}, "electron_barrier_shift_eV": {"r2SCAN": 0.06}}, {"relaxed_in": "r2SCAN", "place": "the interior of WSi₂", "sort": "in place of Si", "height_over_the_boundary_A": 8.9, "neighbours": "5 Si at 2.54 to 2.62 Å and 5 W at 2.59 to 2.67 Å", "replaces_atom": 114, "counts_as_the_interface": false, "energy_eV": {"r2SCAN": 0.39, "HSE06": 0.42}}], "change_in_an_electrons_potential_energy": {"about": "In r²SCAN, with the dopant on that lowest site: the median over the other atoms in slices of 4 Å, against the deep atoms of Si.", "height_over_the_boundary_A": [-29, -26, -22, -17, -13, -10, -6, -2, 2, 6, 10, 15], "eV": [0.0, 0.0, 0.0, 0.0, 0.0, 0.0, 0.0, 0.02, 0.09, 0.0, -0.11, -0.2]}, "structures": {"about": "Cartesian positions in Å, both relaxed in r²SCAN. The doped one has the lowest site at the interface, and began from PET-MAD's relaxed structure. Atoms count from 1.", "cell": [[7.6993, 0.0, 0.0], [-3.8496, 6.6678, 0.0], [0.0, 0.0, 59.8041]], "boundary_z": 37.51, "held_atoms": [1, 2, 8, 9, 15, 16, 22, 23, 29, 30, 31, 32, 119, 120, 121, 122, 123, 124, 131, 132, 133, 134, 135, 136, 143, 144, 145, 146, 147, 148], "clean": ["Si -1.917 3.328 7.995", "Si 0.008 4.440 8.755", "Si 0.008 4.440 11.109", "Si 1.932 5.551 11.896", "Si 1.933 5.552 14.252", "Si -3.842 6.663 15.039", "Si -3.842 6.663 17.396", "Si -3.842 6.662 7.995", "Si 1.932 1.106 8.755", "Si 1.933 1.106 11.110", "Si 3.857 2.218 11.896", "Si 3.858 2.218 14.252", "Si -1.917 3.329 15.039", "Si -1.917 3.329 17.396", "Si 1.932 3.329 7.995", "Si 3.857 4.440 8.755", "Si 3.858 4.440 11.109", "Si -1.917 5.551 11.896", "Si -1.917 5.551 14.253", "Si 0.007 6.663 15.038", "Si 0.007 6.663 17.396", "Si 0.008 6.662 7.995", "Si 5.782 1.106 8.755", "Si 5.782 1.106 11.109", "Si 0.008 2.217 11.896", "Si 0.008 2.218 14.253", "Si 1.932 3.329 15.038", "Si 1.933 3.330 17.395", "H -1.917 3.329 6.500", "H -3.842 6.662 6.500", "H 1.932 3.328 6.500", "H 0.008 6.662 6.501", "Si 1.932 1.108 18.181", "Si 1.932 1.109 20.538", "Si 3.856 2.219 21.325", "Si 3.856 2.220 23.683", "Si -1.920 3.335 24.466", "Si -1.922 3.340 26.822", "Si 0.005 4.444 27.613", "Si 0.004 4.445 29.971", "Si 1.911 5.591 30.746", "Si 0.008 4.441 18.181", "Si 0.008 4.441 20.538", "Si 1.933 5.551 21.326", "Si 1.934 5.550 23.684", "Si -3.841 6.664 24.466", "Si -3.839 6.664 26.823", "Si 1.939 1.096 27.619", "Si 1.947 1.082 29.980", "Si 3.867 2.220 30.745", "Si 5.781 1.107 18.183", "Si 5.781 1.106 20.540", "Si 0.006 2.219 21.325", "Si 0.005 2.219 23.682", "Si 1.929 3.327 24.472", "Si 1.927 3.322 26.831", "Si 3.845 4.443 27.612", "Si 3.831 4.445 29.969", "Si -1.938 5.519 30.772", "Si 3.857 4.441 18.181", "Si 3.858 4.441 20.538", "Si -1.917 5.554 21.322", "Si -1.915 5.556 23.678", "Si 0.010 6.665 24.467", "Si 0.015 6.665 26.824", "Si 5.789 1.119 27.599", "Si 5.799 1.132 29.952", "Si 0.038 2.221 30.750", "Si 1.887 5.627 33.102", "Si 3.840 6.669 33.913", "Si 0.003 0.014 36.265", "Si 1.736 1.448 37.127", "Si 3.879 2.216 33.101", "Si -1.852 3.227 33.946", "Si 5.869 3.005 36.316", "Si -1.022 5.406 37.786", "Si -1.982 5.466 33.137", "Si -0.116 6.657 33.881", "Si 3.622 0.244 36.222", "Si 5.636 0.777 37.225", "Si 0.079 2.212 33.105", "Si 1.988 3.411 33.840", "Si 2.189 3.600 36.156", "Si 4.218 4.480 37.154", "W 4.984 4.603 39.635", "Si 6.257 2.342 39.584", "Si 7.537 0.152 39.631", "W -0.789 5.693 41.884", "Si 0.506 3.461 41.922", "Si 1.779 1.257 41.906", "W 4.990 0.140 44.168", "Si 2.429 4.581 44.174", "Si 3.705 2.371 44.167", "W 4.986 0.156 39.662", "Si 2.445 4.592 39.517", "Si 3.716 2.389 39.593", "W 6.929 1.263 41.903", "Si 4.345 5.689 41.867", "Si 5.622 3.474 41.872", "W 1.144 2.364 44.180", "Si 2.430 0.133 44.178", "Si -0.146 4.594 44.178", "W 1.142 2.345 39.577", "Si 2.429 0.196 39.635", "Si -0.050 4.551 39.697", "W 3.051 3.469 41.887", "Si 4.354 1.252 41.869", "Si 1.788 5.704 41.866", "W 4.992 4.586 44.171", "Si 6.277 2.358 44.178", "Si 7.554 0.147 44.171", "Si 0.308 3.476 37.419", "W 6.917 1.253 46.458", "Si 4.354 5.692 46.459", "Si 5.630 3.482 46.459", "W 1.144 2.364 48.740", "Si 2.431 0.135 48.746", "Si -0.143 4.594 48.747", "W 3.069 3.476 51.020", "Si 4.356 1.247 51.020", "Si 1.782 5.705 51.020", "W 4.994 4.587 53.304", "Si 6.281 2.358 53.304", "Si 7.556 0.148 53.304", "W 3.068 3.476 46.458", "Si 4.355 1.247 46.457", "Si 1.781 5.705 46.459", "W 4.994 4.587 48.739", "Si 6.280 2.358 48.745", "Si 7.556 0.148 48.746", "W -0.780 5.698 51.020", "Si 0.507 3.469 51.020", "Si 1.782 1.260 51.020", "W 4.994 0.142 53.304", "Si 2.431 4.580 53.304", "Si 3.707 2.371 53.304", "W -0.782 5.699 46.459", "Si 0.505 3.470 46.463", "Si 1.782 1.258 46.463", "W 4.994 0.142 48.739", "Si 2.431 4.580 48.745", "Si 3.706 2.371 48.745", "W 6.919 1.253 51.020", "Si 4.356 5.692 51.020", "Si 5.632 3.482 51.020", "W 1.144 2.364 53.304", "Si 2.431 0.135 53.304", "Si -0.143 4.593 53.304"], "doped": ["Si -1.917 3.328 7.982", "Si 0.008 4.440 8.742", "Si 0.012 4.440 11.098", "Si 1.937 5.552 11.885", "Si 1.940 5.552 14.243", "Si -3.834 6.663 15.030", "Si -3.831 6.663 17.388", "Si -3.842 6.662 7.982", "Si 1.932 1.106 8.742", "Si 1.937 1.106 11.098", "Si 3.862 2.218 11.885", "Si 3.865 2.218 14.243", "Si -1.909 3.329 15.030", "Si -1.906 3.329 17.389", "Si 1.932 3.329 7.982", "Si 3.857 4.440 8.742", "Si 3.862 4.440 11.098", "Si -1.913 5.551 11.885", "Si -1.910 5.551 14.243", "Si 0.015 6.663 15.030", "Si 0.019 6.663 17.388", "Si 0.008 6.662 7.982", "Si 5.782 1.106 8.742", "Si 5.786 1.106 11.097", "Si 0.012 2.218 11.885", "Si 0.015 2.218 14.243", "Si 1.940 3.329 15.029", "Si 1.944 3.330 17.387", "H -1.917 3.329 6.487", "H -3.842 6.662 6.487", "H 1.932 3.328 6.487", "H 0.008 6.662 6.487", "Si 1.943 1.108 18.174", "Si 1.946 1.109 20.532", "Si 3.871 2.219 21.320", "Si 3.874 2.220 23.679", "Si -1.902 3.336 24.463", "Si -1.901 3.341 26.820", "Si 0.026 4.444 27.611", "Si 0.028 4.446 29.970", "Si 1.937 5.591 30.746", "Si 0.019 4.441 18.175", "Si 0.023 4.441 20.533", "Si 1.948 5.551 21.322", "Si 1.952 5.550 23.682", "Si -3.822 6.664 24.464", "Si -3.817 6.665 26.822", "Si 1.961 1.096 27.621", "Si 1.972 1.083 29.984", "Si 3.894 2.222 30.746", "Si 5.793 1.107 18.176", "Si 5.796 1.106 20.535", "Si 0.021 2.219 21.321", "Si 0.023 2.220 23.679", "Si 1.948 3.326 24.471", "Si 1.949 3.322 26.831", "Si 3.868 4.444 27.612", "Si 3.857 4.447 29.970", "Si -1.910 5.518 30.779", "Si 3.869 4.441 18.175", "Si 3.872 4.441 20.533", "Si -1.902 5.554 21.317", "Si -1.897 5.556 23.674", "Si 0.028 6.665 24.464", "Si 0.036 6.665 26.822", "Si 5.811 1.119 27.598", "Si 5.824 1.133 29.951", "Si 0.062 2.223 30.751", "Si 1.915 5.621 33.102", "Si 3.867 6.667 33.909", "Si 0.044 0.029 36.258", "Si 1.767 1.469 37.134", "Si 3.906 2.215 33.103", "Si -1.825 3.219 33.959", "Si 5.897 3.007 36.342", "Si -0.929 5.459 37.823", "Si -1.951 5.462 33.147", "Si -0.084 6.657 33.883", "Si 3.637 0.278 36.219", "Si 5.667 0.744 37.220", "Si 0.106 2.211 33.106", "Si 2.015 3.407 33.845", "Si 2.211 3.616 36.161", "Si 4.243 4.501 37.153", "W 4.967 4.659 39.643", "Al 6.240 2.346 39.343", "Si 7.524 0.176 39.657", "W -0.791 5.694 41.925", "Si 0.501 3.449 41.914", "Si 1.781 1.257 41.907", "W 4.989 0.139 44.194", "Si 2.429 4.582 44.173", "Si 3.708 2.369 44.154", "W 4.948 0.091 39.667", "Si 2.435 4.599 39.493", "Si 3.724 2.400 39.625", "W 6.929 1.253 41.935", "Si 4.342 5.694 41.877", "Si 5.627 3.469 41.821", "W 1.144 2.365 44.203", "Si 2.430 0.133 44.178", "Si -0.146 4.590 44.172", "W 1.197 2.359 39.588", "Si 2.419 0.202 39.658", "Si -0.079 4.518 39.745", "W 3.055 3.467 41.915", "Si 4.367 1.249 41.850", "Si 1.786 5.696 41.858", "W 4.992 4.584 44.196", "Si 6.274 2.360 44.172", "Si 7.552 0.148 44.155", "Si 0.329 3.510 37.427", "W 6.917 1.253 46.473", "Si 4.353 5.692 46.450", "Si 5.629 3.480 46.454", "W 1.143 2.364 48.747", "Si 2.430 0.136 48.741", "Si -0.143 4.592 48.742", "W 3.069 3.476 51.021", "Si 4.356 1.247 51.021", "Si 1.782 5.705 51.021", "W 4.994 4.587 53.304", "Si 6.281 2.358 53.304", "Si 7.556 0.148 53.304", "W 3.067 3.475 46.473", "Si 4.354 1.248 46.452", "Si 1.781 5.704 46.453", "W 4.993 4.587 48.746", "Si 6.279 2.359 48.739", "Si 7.556 0.147 48.740", "W -0.780 5.698 51.021", "Si 0.507 3.469 51.021", "Si 1.782 1.260 51.021", "W 4.994 0.142 53.304", "Si 2.431 4.580 53.304", "Si 3.707 2.371 53.304", "W -0.783 5.699 46.474", "Si 0.504 3.471 46.458", "Si 1.781 1.257 46.459", "W 4.993 0.142 48.747", "Si 2.430 4.582 48.738", "Si 3.707 2.369 48.740", "W 6.919 1.253 51.021", "Si 4.356 5.692 51.021", "Si 5.632 3.482 51.021", "W 1.144 2.364 53.304", "Si 2.431 0.135 53.304", "Si -0.143 4.593 53.304"]}, "notes_on_the_results": {"warnings": ["In r²SCAN the fit leaves WSi₂ under a mean pressure of 7.7 GPa, which can move a misfitting dopant's energy there by tenths of an eV from a relaxed film's."]}, "run_times": ["r²SCAN relaxation in our DFT code, 21 runs (148 atoms): 161 to 343 s each on 16 vCPUs (AMD EPYC).", "search of the dopant's sites with the learned potential PET-MAD (148 atoms): 583 s on 16 vCPUs (AMD EPYC).", "r²SCAN single point in our DFT code, 25 runs (148 atoms): 78 to 393 s each on 16 vCPUs (AMD EPYC).", "HSE06 single point in our DFT code, 12 runs (148 atoms): 167 to 339 s each on 32 vCPUs (AMD EPYC).", "r²SCAN relaxation in our DFT code, 4 runs (592 atoms): 973 to 1,907 s each on 60 vCPUs (AMD EPYC, Intel Xeon).", "r²SCAN single point in our DFT code, 4 runs (592 atoms): 526 to 1,507 s each on 60 vCPUs (AMD EPYC, Intel Xeon).", "r²SCAN band edges of a bulk crystal in our DFT code, 2 runs (2 atoms): 5 s each on 16 vCPUs (AMD EPYC).", "HSE06 band edges of a bulk crystal in our DFT code (2 atoms): 7 s on 16 vCPUs (AMD EPYC)."]}